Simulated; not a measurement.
{"formula": "Li4Sm3Ge4", "space_group": "Immm", "property": "electric field gradients and quadrupole couplings", "method": {"name": "r²SCAN", "program": "our DFT code", "known_error": "In our tests on 74 crystals, 83 quadrupole couplings of various elements lay typically 10% from the measured ones, and within 25% four times in five, though small ones can be far off."}, "notes": ["The gradients are for atoms at rest. Vzz is the tensor's principal value of largest size. A coupling is the size of eQVzz/h, for the isotope's tabulated quadrupole moment Q (Stone, IAEA, INDC(NDS)-0833, 2021). A site's number counts its element's sites in the structure's order.", "In our tests on five metals of lanthanides with 4f in the core, each relaxed in both codes, our DFT code's and VASP's gradients at atoms other than the lanthanide and Pt differed by up to a quarter, and small ones and their asymmetries by more.", "Any hyperfine field from the 4f moments of Sm is left out.", "The remaining notes are on the crystal's structure and ground state.", "Sm is calculated as trivalent, with its 4f electrons held in the core, so their moment and levels are left out. Its PAW file is pslibrary's, regenerated with an added f projector that was set by agreement with VASP."], "caution": "Some of these results are doubtful; see the notes after them.", "structure": {"cell": {"a": 4.373, "b": 6.771, "c": 14.551}, "sites": [["Li", "8l", 0, 0.3094, 0.3282], ["Sm", "2a", 0, 0, 0], ["Sm", "4j", 0.5, 0, 0.3692], ["Ge", "4h", 0, 0.1857, 0.5], ["Ge", "4i", 0, 0, 0.2134]], "relaxed_in": "r²SCAN", "starting_structure": "a measured one from the Crystallography Open Database"}, "values": {"sites": {"Li": {"Vzz_1e21_V_per_m2": 0.05, "asymmetry": 0.38, "Vzz_axis": "at 22° to its shortest bond (to Li)", "isotope": "7Li", "quadrupole_coupling_size_MHz": 0.053, "highest_NQR_line_MHz": 0.027}, "Sm1": {"Vzz_1e21_V_per_m2": null}, "Sm2": {"Vzz_1e21_V_per_m2": null}, "Ge1": {"Vzz_1e21_V_per_m2": 8.35, "asymmetry": 0.15, "isotope": "73Ge", "quadrupole_coupling_size_MHz": 39.6, "highest_NQR_line_MHz": 6.58}, "Ge2": {"Vzz_1e21_V_per_m2": 8.5, "asymmetry": 0.0, "isotope": "73Ge", "quadrupole_coupling_size_MHz": 40.3, "highest_NQR_line_MHz": 6.71}}}, "ground_state": {"method": "r²SCAN", "program": "our DFT code", "energy_above_hull_meV_per_atom": 0, "magnetic_order_without_4f_moments": "none"}, "notes_on_the_results": {"notes": ["In 10²¹ V/m², Vzz comes out as +9.2 (asymmetry 0.11) at Sm1 and +9.24 (asymmetry 0.17) at Sm2. That isn't given as a value, since the 4f electrons are frozen as a round shell, which leaves out their own gradient.", "At Ge1 and Ge2, a coarser mesh of k-points may change the gradient by up to a quarter, or by 0.04 × 10²¹ V/m² where it is small."]}, "run_times": {"this_property": ["Our DFT code, r²SCAN single point with electric field gradients (11 atoms, 960 k-points): 15 s on 16 vCPUs (AMD EPYC).", "Our DFT code, r²SCAN single point with electric field gradients (11 atoms, 432 k-points): 20 s on 4 vCPUs (AMD EPYC).", "Together these used 5.3 vCPU-minutes."]}}